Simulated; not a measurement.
{"formula": "BaRh2", "space_group": "Fd-3m", "property": "surface energy and work function", "of": {"face": "(1 1 1)", "terminations": ["Rh, with Ba at 0.57 Å beneath it as cut", "Ba, with 3 Rh at 1.70 Å beneath it as cut"]}, "method": {"name": "r²SCAN on a slab", "program": "dft", "known_error": "In our r²SCAN tests on four faces of Fe and Ni, work functions were 0.25 to 1.0 eV too low, and Fe's mean surface energy matched measurement; other magnets' are untested."}, "notes": ["Those differ slightly, which adds to the error of any difference between the runs, and can by itself fail a check.", "The slab was started in the crystal's magnetic order, and no other was tried at the face.", "The surface stress is rough: in our test on one face of a metal, it went from 0.8 to 1.9 N/m with the mesh and the thickness.", "The cut breaks 33.7 Ba–Rh (3.26 Å), 11.2 Ba–Ba (3.40 Å) and 11.2 Rh–Rh (2.78 Å) bonds per nm², for the two new faces together.", "The slab's two sides differ, so its energy and stress are their means, and any pair of numbers is in the order of the terminations.", "The slab is bare and stoichiometric. A learned potential (PET-OMat) chose its cut and starting positions, from which r²SCAN relaxed it, with its middle held. A reconstruction may have been missed, and no other thickness was tried.", "The remaining notes are on the crystal's structure and ground state.", "A real form can lie above another if it is made at high pressure or temperature. DFT can also misrank two forms, as r²SCAN puts rutile above anatase, and hcp Co above bcc."], "caution": "The crystal's structure or ground state is in some doubt; see the notes after the results.", "values": {"mean_surface_energy_J_per_m2": 0.86, "work_function_eV": [2.48, 1.56], "mean_tensile_surface_stress_averaged_over_directions_N_per_m": 2.3, "outer_atoms_move_out_from_slab_middle_A": [{"Rh": -0.4}, {"Ba": 0.06}]}, "structure": {"origin_choice": 2, "cell": {"a": 7.859}, "sites": [["Ba", "8a", 0.125, 0.125, 0.125], ["Rh", "16d", 0.5, 0.5, 0.5]], "relaxed_in": "r²SCAN", "starting_structure": "a calculated one from the Materials Project", "slab": {"atoms": 18, "thickness_A": 13.6, "surface_cell": {"a": 5.56, "b": 5.56, "gamma": 120.0}}}, "ground_state": {"method": "r²SCAN", "program": "dft", "energy_above_hull_meV_per_atom": 42, "magnetic_order": "ferromagnetic"}, "notes_on_the_results": {"notes": ["Another cut of this face gives 0.8 J/m².", "The remaining notes are on the crystal's structure and ground state.", "The crystal lies 42 meV per atom above another structure of this formula, one from our own calculations in space group P4_332.", "DFT often gives a metal weak moments that the real one lacks, so this one's may not be real."]}, "run_times": {"this_property": ["The learned potential PET-OMat, first guess at the structure, which DFT may not use (6 atoms): 15 s on 4 vCPUs (AMD EPYC).", "The learned potential PET-OMat, screening and relaxations of candidate slabs, 3 runs (at most 96 atoms): from 36 s (1 face) to 5.2 min (7 faces) on 16 vCPUs (AMD EPYC), summing to 6.8 min.", "r²SCAN relaxation in a fixed cell, 9 runs (spin-polarised, cell with vacuum): from 46 s (18 atoms, 49 k-points, 4 steps) to 3.2 min (36 atoms, 28 k-points, 6 steps) on 16 vCPUs (AMD EPYC), summing to 21 min.", "r²SCAN single point, 9 runs: from 26 s (12 atoms, 833 k-points) to 4.0 min (12 atoms, 900 k-points, spin-polarised) on 16 vCPUs (AMD EPYC), summing to 15 min.", "r²SCAN single point, 4 runs (6 atoms): from 54 s (1,700 k-points) to 3.4 min (1,680 k-points, spin-polarised) on 4 vCPUs (AMD EPYC), summing to 8.2 min.", "r²SCAN single point (36 atoms, 50 k-points, spin-polarised, cell with vacuum): 12 min on 16 vCPUs (AMD EPYC).", "Together these used 15 vCPU-hours.", "These runs were for 6 cuts of its faces together."]}}